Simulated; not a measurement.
{"formula": "NbFeB4", "space_group": "Pbam", "property": "magnetic ground state among collinear orders", "method": {"name": "r²SCAN", "program": "dft", "known_error": "On metals of V to Ni other than oxides and halides in our tests, it told rightly whether a magnet has a net moment or is an antiferromagnet in 82 of 96, made strong magnets' net moments 14% too large on average, and gave moments to 13 of 22 that have no magnetic order. Its competing phases and elements may have used any of our builds. Put on one zero, their energies agreed within 0.13 meV per atom in nine of ten, but about one magnetic run in fifty ended in another state."}, "notes": ["The moments are spins alone, and a site's is that within a sphere whose radius is about 0.4 of its atom's shortest bond.", "r²SCAN puts the magnetic metals Cr, Fe and Co too low in energy beside many of their compounds, so one that has been made can seem unstable, most of all where that element is among its competing phases.", "Plain r²SCAN's moments in the antiferromagnetic metals that we tested were about right where the measured ones are large, but 1 to 2 μB too high where those are about 2 μB or less. Plain r²SCAN also gives moments, small or large, to many metals that have no magnetic order."], "caution": "Some of these results are doubtful; see the notes after them.", "values": {"magnetic_order": "antiferromagnetic", "kind_of_order_is_decided_in_this_method": true, "net_moment_μB_per_formula_unit": 0.0, "site_moments_μB": {"Nb": [0.06, -0.06], "Fe": [0.98, -0.98]}, "list_of_orders": [{"order": "the ground state's order (spins opposed in all of the Fe–Fe pairs at 3.14 Å and none at 4.53 Å)", "energy_meV_per_magnetic_atom": -7.1}, {"order": "spins opposed in all of the Fe–Fe pairs at 3.14 Å and half at 4.53 Å", "energy_meV_per_magnetic_atom": -5.5}, {"order": "spins opposed in all of the Fe–Fe pairs at 3.14 Å and all at 4.53 Å (0.8 μB on Fe)", "energy_meV_per_magnetic_atom": -0.6}, {"order": "parallel spins (0.6 μB on Fe)", "energy_meV_per_magnetic_atom": 0}]}, "structure": {"cell": {"a": 5.714, "b": 11.083, "c": 3.148}, "sites": [["Nb", "4g", 0.1276, 0.1524, 0], ["Fe", "4g", 0.1353, 0.4093, 0], ["B", "4h", 0.0244, 0.6944, 0.5], ["B", "4h", 0.1164, 0.5479, 0.5], ["B", "4h", 0.1311, 0.9678, 0.5], ["B", "4h", 0.2096, 0.8124, 0.5]], "relaxed_in": "r²SCAN", "starting_structure": "a calculated one from the Alexandria database"}, "ground_state": {"method": "r²SCAN", "program": "dft", "energy_above_hull_meV_per_atom": 118}, "notes_on_the_results": {"notes": ["By their coarse meshes of k-points, the list's energies can be several meV off.", "Spins are parallel out to 2.54 Å, and opposed in all of the Fe–Fe pairs at 3.15 Å and in all at 4.04 Å. The spins form alternating (001) layers, 3.1 Å apart.", "This is the lowest state found from 19 collinear starts. The list's distances and energies, per Fe, are from rougher runs with fewer k-points, on the structure relaxed from parallel spins. With the two compared states relaxed and with the full k-points, this state lies 8.8 meV per Fe below parallel spins. The list leaves out further states, from +8.2 up."]}}